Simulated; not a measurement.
{"formula": "C8H10Cd2N4O10S", "space_group": "P-1", "property": "Bader charges", "method": {"name": "r²SCAN+rVV10, with Bader's analysis of the density", "program": "our DFT code", "known_error": "In our tests on over 100 crystals, our DFT code's and VASP's mean charges of an element differed by 0.01 e in the median, and by about 0.3 e at most, in perchlorates, where our DFT code's match a calculation with all the electrons."}, "notes": ["Sites are numbered by element in the order of the structure's list, and are given only where an element's atoms differ by 0.05 e or more.", "A Bader charge is not an oxidation state: in a salt it's usually smaller, and in an alloy it also counts how the atoms share the space.", "Our own script averages the atoms' charges, and gives any maximum of the density on a bond between two like atoms of a non-metal or metalloid to those atoms.", "The remaining notes are on the crystal's structure and ground state.", "The gap in r²SCAN+rVV10 is typically 20 to 30% too narrow, by our tests."], "values": {"mean_charges_e": {"Cd": 1.42, "C": 0.93, "O": -1.32, "N": -1.33, "H": 0.42, "S": 4.08}, "charges_of_unlike_sites_e": {"C1": 0.45, "C2": 1.12, "C3": 1.1, "C4": 0.43, "C5": 1.74, "C6": 1.73, "C7": 0.45, "C8": 0.43, "O1": -1.42, "O2": -1.25, "O3": -1.41, "O4": -1.41, "O5": -1.27, "O6": -1.26, "O7": -1.42, "O8": -1.27, "O9": -1.25, "O10": -1.25, "N1": -1.35, "N2": -1.3, "N3": -1.31, "N4": -1.36, "H1": 0.54, "H2": 0.13, "H3": 0.64, "H4": 0.55, "H5": 0.15, "H6": 0.13, "H7": 0.63, "H8": 0.64, "H9": 0.13, "H10": 0.64}, "mean_basin_volumes_Å3": {"Cd": 14.9, "C": 8.4, "O": 16.9, "N": 14.0, "H": 3.7, "S": 3.5}}, "structure": {"cell": {"a": 6.296, "b": 7.497, "c": 17.023, "alpha": 86.6, "beta": 89.14, "gamma": 66.17}, "sites": [["Cd", "2i", 0.1579, -0.0282, 0.1913], ["Cd", "2i", 0.3118, 0.1079, 0.6773], ["C", "2i", 0.0857, 0.787, 0.4436], ["C", "2i", 0.1164, 0.2157, 0.0161], ["C", "2i", 0.1896, 0.2396, 0.4862], ["C", "2i", 0.1833, 0.6968, 0.5147], ["C", "2i", 0.1928, 0.8353, 0.3726], ["C", "2i", 0.3916, 0.9606, 0.8563], ["C", "2i", 0.435, 0.1388, 0.0813], ["C", "2i", 0.4461, 0.2512, 0.016], ["O", "2i", 0.0426, 0.458, 0.8347], ["O", "2i", 0.0636, 0.8906, 0.3109], ["O", "2i", 0.1026, 0.2536, 0.2552], ["O", "2i", 0.1059, 0.4362, 0.6936], ["O", "2i", 0.1989, 0.9509, 0.8617], ["O", "2i", 0.3041, 0.6621, 0.1468], ["O", "2i", 0.3103, 0.5787, 0.7726], ["O", "2i", 0.398, 0.8181, 0.3768], ["O", "2i", 0.4523, 0.0537, 0.8009], ["O", "2i", 0.5022, 0.7702, 0.6725], ["N", "2i", 0.0069, 0.6813, 0.5578], ["N", "2i", 0.1474, 0.1746, 0.5556], ["N", "2i", 0.2271, 0.1192, 0.0803], ["N", "2i", 0.2436, 0.2983, 0.9758], ["H", "2i", 0.0272, 0.605, 0.6115], ["H", "2i", 0.0505, 0.7728, 1.0039], ["H", "2i", 0.1904, 0.6041, 0.1569], ["H", "2i", 0.195, 0.3729, 0.9217], ["H", "2i", 0.3556, 0.2312, 0.4652], ["H", "2i", 0.3578, 0.6432, 0.5377], ["H", "2i", 0.3508, 0.2562, 0.3], ["H", "2i", 0.4481, 0.575, 0.1744], ["H", "2i", 0.4221, 0.7028, 0.0061], ["H", "2i", 0.4248, 0.7023, 0.7054], ["S", "2i", 0.0921, 0.5533, 0.7627]], "relaxed_in": "r²SCAN+rVV10", "starting_structure": "a measured one from the Crystallography Open Database"}, "ground_state": {"method": "r²SCAN+rVV10", "program": "our DFT code", "energy_above_hull_meV_per_atom": 131, "magnetic_order": "none"}, "run_times": {"this_property": ["Our DFT code, r²SCAN+rVV10 single point with Bader charges (70 atoms, 60 k-points): 50 s on 16 vCPUs (AMD EPYC)."]}}